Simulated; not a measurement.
{"formula": "MgPd2Zn3", "space_group": "C2/c", "property": "orbital make-up of the electronic states", "method": {"name": "r²SCAN, with Löwdin's projections of the states", "program": "our DFT code", "known_error": "In our tests on 61 crystals, our DFT code and VASP agreed within 0.05 eV on a centre and 1 point on a share nine times in ten, but another choice of orbitals often changes a share by 10 to 60% of itself, and typically moves a centre by 0.1 eV, or by 0.3 for an early metal's d and 0.7 for a metal's p."}, "notes": ["Our DFT code projects the states on free atoms' orbitals, made orthogonal by Löwdin's method, and our own script averages over energy, so counts and shares are approximate.", "A shell's centre is the mean energy of the middle 80% of its filled states, over all its element's atoms, and its marks are the means around their 10% and 90% points. Its count includes its share of the bonds, so a formally empty shell has one too.", "In our tests against measurement (in arXiv:1505.05245 and arXiv:2007.11150), r²SCAN put the d states of Zn and Cd 1.6 to 3.2 eV too high.", "Energies are from the Fermi level, and states are counted down to −12 eV, or −17 for Zn 3d. A shell may have gaps between its marks, so its centre is a mean and needn't be a level. Weight in a distant band can pull a mark far out, and the centre too.", "Densities of states are of both spins, and are converged to about 5%, except beside narrow peaks and in dips. Those at the Fermi level are averaged over about 0.1 eV, so beside a steep edge they take in its tail."], "caution": "Some of these results are doubtful; see the notes after them.", "values": {"filled_shells": {"Pd 4d": {"electrons_per_atom": 9.6, "centre_eV": -3.23, "lower_mark_eV": -4.9, "upper_mark_eV": -2.0}, "Zn 3d": {"electrons_per_atom": 10.0, "centre_eV": -7.6, "lower_mark_eV": -8.1, "upper_mark_eV": -7.1}}, "states_at_the_fermi_level_per_eV_per_atom": 0.29, "mean_states_per_eV_per_atom_in_ranges_from_the_fermi_level": {"−1.5 to 0 eV": 0.31, "−0.3 to 0 eV": 0.3, "0 to 0.3 eV": 0.28, "0 to 1.5 eV": 0.23}, "shares_at_the_fermi_level_percent": {"Pd 4d": 17, "Zn 3d": 1, "the rest": 82}, "states_at_the_fermi_level_per_eV_per_atom_of_its_element": {"Pd 4d": 0.14, "Zn 3d": 0.006}}, "structure": {"cell": {"a": 5.299, "b": 8.286, "c": 8.201, "beta": 104.16}, "sites": [["Mg", "4e", 0, 0.1288, 0.25], ["Pd", "8f", 0.1701, 0.1279, 0.6063], ["Zn", "4e", 0, 0.617, 0.25], ["Zn", "8f", 0.16, 0.3794, 0.0662]], "relaxed_in": "r²SCAN", "starting_structure": "a calculated one from the Alexandria database"}, "ground_state": {"method": "r²SCAN", "program": "our DFT code", "energy_above_hull_meV_per_atom": 40, "magnetic_order": "none"}, "notes_on_the_results": {"notes": ["Within 1.5 eV of the Fermi level the density of states, per eV and atom and averaged over about 0.1 eV, is highest (0.42) at the lower end of that range. Within 1.5 eV of the Fermi level it is lowest (0.19) at +1.00 eV.", "The rest of the states lies in shells that aren't named, such as most elements' outer s, or in no orbital, as between the atoms. At the Fermi level it is so large that the named shells are a poor description. Most metals' empty p shells aren't projected on, so their neighbours' counts and shares take in part of that weight."]}, "run_times": {"this_property": ["Our DFT code, r²SCAN single point with density of states (12 atoms, 320 k-points, 2,025-point k-mesh for the density of states): 45 s on 16 vCPUs (AMD EPYC)."]}}